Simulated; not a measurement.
{"formula": "ZnGe2P", "space_group": "Pmm2", "property": "orbital make-up of the electronic states", "method": {"name": "r²SCAN, with Löwdin's projections of the states", "program": "our DFT code", "known_error": "In our tests on 61 crystals, our DFT code and VASP agreed within 0.05 eV on a centre and 1 point on a share nine times in ten, but another choice of orbitals often changes a share by 10 to 60% of itself, and typically moves a centre by 0.1 eV, or by 0.3 for an early metal's d and 0.7 for a metal's p."}, "notes": ["Our DFT code projects the states on free atoms' orbitals, made orthogonal by Löwdin's method, and our own script averages over energy, so counts and shares are approximate.", "A shell's centre is the mean energy of the middle 80% of its filled states, over all its element's atoms, and its marks are the means around their 10% and 90% points. Its count includes its share of the bonds, so a formally empty shell has one too.", "In our tests against measurement (in arXiv:1505.05245 and arXiv:2007.11150), r²SCAN put the d states of Zn and Cd 1.6 to 3.2 eV too high.", "Energies are from the Fermi level, and states are counted down to −17 eV. A shell may have gaps between its marks, so its centre is a mean and needn't be a level. Weight in a distant band can pull a mark far out, and the centre too.", "Densities of states are of both spins, and are converged to about 5%, except beside narrow peaks and in dips. Those at the Fermi level are averaged over about 0.1 eV, so beside a steep edge they take in its tail.", "The rest of the states lies in shells that aren't named, such as most elements' outer s, or in no orbital, as between the atoms. Most metals' empty p shells aren't projected on, so their neighbours' counts and shares take in part of that weight."], "structure": {"cell": {"a": 3.513, "b": 4.004, "c": 5.971}, "sites": [["Zn", "1a", 0, 0, 0], ["Ge", "1c", 0.5, 0, 0.3033], ["Ge", "1d", 0.5, 0.5, 0.543], ["P", "1b", 0, 0.5, 0.7947]], "relaxed_in": "r²SCAN", "starting_structure": "a calculated one from the Alexandria database"}, "values": {"filled_shells": {"Zn 3d": {"electrons_per_atom": 10.0, "centre_eV": -7.09, "lower_mark_eV": -7.5, "upper_mark_eV": -6.6}, "Ge 4s": {"electrons_per_atom": 1.4, "centre_eV": -8.64, "lower_mark_eV": -12.2, "upper_mark_eV": -3.9}, "Ge 4p": {"electrons_per_atom": 2.8, "centre_eV": -3.33, "lower_mark_eV": null, "upper_mark_eV": -0.8}, "P 3p": {"electrons_per_atom": 4.0, "centre_eV": -3.26, "lower_mark_eV": -7.3, "upper_mark_eV": -1.0}}, "states_at_the_fermi_level_per_eV_per_atom": 0.16, "mean_states_per_eV_per_atom_in_ranges_from_the_fermi_level": {"−1.5 to 0 eV": 0.39, "−0.3 to 0 eV": 0.2, "0 to 0.3 eV": 0.13, "0 to 1.5 eV": 0.091}, "shares_at_the_fermi_level_percent": {"Ge 4p": 61, "P 3p": 25, "Ge 4s": 4, "Zn 3d": 2, "the rest": 8}, "states_at_the_fermi_level_per_eV_per_atom_of_its_element": {"Zn 3d": 0.014, "Ge 4s": 0.012, "Ge 4p": 0.2, "P 3p": 0.17}}, "ground_state": {"method": "r²SCAN", "program": "our DFT code", "energy_above_hull_meV_per_atom": 90, "magnetic_order": "none"}, "notes_on_the_results": {"notes": ["Part of Ge 4p lies far down, among the s bands, which pull its lower mark down to −9.1 eV, so that isn't given as a value.", "Within 1.5 eV of the Fermi level the density of states, per eV and atom and averaged over about 0.1 eV, is highest (0.59) at −0.85 eV. Within 1.5 eV of the Fermi level it is lowest (0.075) at +1.00 eV."]}, "run_times": {"this_property": ["Our DFT code, r²SCAN single point with density of states (4 atoms, 540 k-points, 3,344-point k-mesh for the density of states): 70 s on 4 vCPUs (Intel Xeon)."]}}